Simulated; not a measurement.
{"material": "amorphous Sc₀.₆Nb₀.₄O₁.₃₈N₀.₃₅ on GaN", "family": "amorphous insulators on GaN and silicon carbide", "design": {"channel": "GaN", "host": "Sc", "guest": "Nb", "share": 0.4, "nitrogen": 0.2}, "what": "one periodic stack of amorphous Sc₀.₆Nb₀.₄O₁.₃₈N₀.₃₅ and GaN(0001), with two interfaces", "formula": "Ga120Nb16Sc24H18N136O61", "method": "Quenched from the melt with the learned potential PET-MAD, and partly relaxed in r²SCAN with the channel's inner planes held. The barriers use this stack's line-up, HSE06 edges for the channel, and dielectric-dependent PBE0 edges for the vibrating glass. The channel is two mirrored halves, whose backs are capped with hydrogen and face each other across a gap.", "check_against_measurements": {"summary": "Barriers for holes were compared with 18 photoemission values from three groups, mostly of simple oxides on GaN. A change of insulator within one group's values was 0.63 eV off, against 1.03 eV for predicting no change, but among the metal oxides alone it was hardly better than predicting no change. Barriers for electrons failed the same check (1.6 eV off, no better than no change), and oxynitrides, the interface's own dipole and the other properties are unchecked.", "properties": {"barrier for holes": {"bar": "missed, with an error in a change of 0.63 eV, where 0.5 was allowed and predicting no change gives 1.03", "least_change_taken_as_resolved": "0.65 eV"}}, "failed": {"barrier for electrons": "an error in a change of 1.63 eV, against a bar of 0.50 and 1.60 for predicting no change"}}, "known_limit": "Against 12 measured cases on GaN and SiC, ten of this method's conduction edges were within about 0.8 eV, as often high as low. MgO's was about 3 eV too low, and that of an oxide of Al and Ti 1.5 eV too high. So a change in the barrier for electrons between insulators was no better than predicting none.", "caveats": ["By our own rule, a cell is partly crystallised if its cations' strongest Bragg peak is over half a perfect crystal's. Glassy ones have 0.15 to 0.4 of it, and some lie between.", "The hybrid's gaps of these glasses can miss those of real films by about 2 eV either way. Silica's is 9.9 eV against a measured 8.9 (Afanas'ev and Stesmans, 2000), and MgO's barriers on GaN are 2.3 eV for holes and 0.1 for electrons, against a measured 1.2 and 2.8 (Supardan and colleagues, 2019)."], "quench_ps": 13.8, "partly_crystallised": false, "strongest_bragg_peak_of_the_cations": 0.431, "barriers_ev": {"electrons": 0.678, "holes": 0.279}, "r2scan_gap_at_one_k_point_ev": 1.849, "largest_force_left_ev_angstrom": 0.167, "structure_from_learned_potential": {"lattice_angstrom": [[9.567, 5.524, 0.0], [-9.567, 5.524, 0.0], [0.0, 0.0, 46.146]], "sites_fractional": [["Ga", 0.0011, 0.5039, 0.6095], ["Ga", 0.1657, 0.8357, 0.6076], ["Ga", 0.9988, 0.0021, 0.6061], ["Ga", 0.1684, 0.3426, 0.6058], ["Ga", 0.3338, 0.6717, 0.6086], ["Ga", 0.3358, 0.1681, 0.6051], ["Ga", 0.5023, 0.5059, 0.6076], ["Ga", 0.6653, 0.8368, 0.608], ["Ga", 0.4989, 0.0024, 0.6073], ["Ga", 0.6686, 0.3383, 0.6089], ["Ga", 0.8336, 0.6703, 0.608], ["Ga", 0.8351, 0.1712, 0.607], ["N", 0.1671, 0.6695, 0.5946], ["N", 0.332, 0.9995, 0.5929], ["N", 0.1676, 0.1725, 0.5938], ["N", 0.3366, 0.5075, 0.5937], ["N", 0.4992, 0.8357, 0.594], ["N", 0.5017, 0.3385, 0.5942], ["N", 0.6681, 0.6716, 0.5937], ["N", 0.8317, 0.0025, 0.594], ["N", 0.6664, 0.1696, 0.5946], ["N", 0.8365, 0.505, 0.5942], ["N", 0.0004, 0.8357, 0.5935], ["N", 0.0006, 0.3391, 0.5933], ["Ga", 0.1666, 0.6665, 0.5521], ["Ga", 0.333, 0.999, 0.5511], ["Ga", 0.1667, 0.1675, 0.5513], ["Ga", 0.3343, 0.5016, 0.5515], ["Ga", 0.4997, 0.8332, 0.5518], ["Ga", 0.5011, 0.3347, 0.5517], ["Ga", 0.6671, 0.6675, 0.5517], ["Ga", 0.8326, 1.0, 0.5516], ["Ga", 0.6665, 0.1672, 0.552], ["Ga", 0.8343, 0.5008, 0.5522], ["Ga", 1.0, 0.833, 0.5515], ["Ga", 0.9999, 0.3346, 0.5514], ["N", 0.0, 0.5, 0.5379], ["N", 0.1667, 0.8333, 0.5379], ["N", 0.0, 0.0, 0.5379], ["N", 0.1667, 0.3333, 0.5379], ["N", 0.3333, 0.6667, 0.5379], ["N", 0.3333, 0.1667, 0.5379], ["N", 0.5, 0.5, 0.5379], ["N", 0.6667, 0.8333, 0.5379], ["N", 0.5, 0.0, 0.5379], ["N", 0.6667, 0.3333, 0.5379], ["N", 0.8333, 0.6667, 0.5379], ["N", 0.8333, 0.1667, 0.5379], ["Ga", 0.0, 0.5, 0.4955], ["Ga", 0.1667, 0.8333, 0.4955], ["Ga", 0.0, 0.0, 0.4955], ["Ga", 0.1667, 0.3333, 0.4955], ["Ga", 0.3333, 0.6667, 0.4955], ["Ga", 0.3333, 0.1667, 0.4955], ["Ga", 0.5, 0.5, 0.4955], ["Ga", 0.6667, 0.8333, 0.4955], ["Ga", 0.5, 0.0, 0.4955], ["Ga", 0.6667, 0.3333, 0.4955], ["Ga", 0.8333, 0.6667, 0.4955], ["Ga", 0.8333, 0.1667, 0.4955], ["N", 0.1667, 0.6667, 0.4816], ["N", 0.3333, 1.0, 0.4816], ["N", 0.1667, 0.1667, 0.4816], ["N", 0.3333, 0.5, 0.4816], ["N", 0.5, 0.8333, 0.4816], ["N", 0.5, 0.3333, 0.4816], ["N", 0.6667, 0.6667, 0.4816], ["N", 0.8333, 1.0, 0.4816], ["N", 0.6667, 0.1667, 0.4816], ["N", 0.8333, 0.5, 0.4816], ["N", 0.0, 0.8333, 0.4816], ["N", 1.0, 0.3333, 0.4816], ["Ga", 0.1667, 0.6667, 0.4392], ["Ga", 0.3333, 1.0, 0.4392], ["Ga", 0.1667, 0.1667, 0.4392], ["Ga", 0.3333, 0.5, 0.4392], ["Ga", 0.5, 0.8333, 0.4392], ["Ga", 0.5, 0.3333, 0.4392], ["Ga", 0.6667, 0.6667, 0.4392], ["Ga", 0.8333, 1.0, 0.4392], ["Ga", 0.6667, 0.1667, 0.4392], ["Ga", 0.8333, 0.5, 0.4392], ["Ga", 0.0, 0.8333, 0.4392], ["Ga", 1.0, 0.3333, 0.4392], ["N", 0.0, 0.5, 0.4253], ["N", 0.1667, 0.8333, 0.4253], ["N", 0.0, 0.0, 0.4253], ["N", 0.1667, 0.3333, 0.4253], ["N", 0.3333, 0.6667, 0.4253], ["N", 0.3333, 0.1667, 0.4253], ["N", 0.5, 0.5, 0.4253], ["N", 0.6667, 0.8333, 0.4253], ["N", 0.5, 0.0, 0.4253], ["N", 0.6667, 0.3333, 0.4253], ["N", 0.8333, 0.6667, 0.4253], ["N", 0.8333, 0.1667, 0.4253], ["Ga", 0.0, 0.5, 0.3829], ["Ga", 0.1667, 0.8333, 0.3829], ["Ga", 0.0, 0.0, 0.3829], ["Ga", 0.1667, 0.3333, 0.3829], ["Ga", 0.3333, 0.6667, 0.3829], ["Ga", 0.3333, 0.1667, 0.3829], ["Ga", 0.5, 0.5, 0.3829], ["Ga", 0.6667, 0.8333, 0.3829], ["Ga", 0.5, 0.0, 0.3829], ["Ga", 0.6667, 0.3333, 0.3829], ["Ga", 0.8333, 0.6667, 0.3829], ["Ga", 0.8333, 0.1667, 0.3829], ["N", 0.1667, 0.6667, 0.369], ["N", 0.3333, 1.0, 0.369], ["N", 0.1667, 0.1667, 0.369], ["N", 0.3333, 0.5, 0.369], ["N", 0.5, 0.8333, 0.369], ["N", 0.5, 0.3333, 0.369], ["N", 0.6667, 0.6667, 0.369], ["N", 0.8333, 1.0, 0.369], ["N", 0.6667, 0.1667, 0.369], ["N", 0.8333, 0.5, 0.369], ["N", 0.0, 0.8333, 0.369], ["N", 1.0, 0.3333, 0.369], ["H", 0.3333, 1.0, 0.3469], ["H", 0.1667, 0.1667, 0.3469], ["H", 0.3333, 0.5, 0.3469], ["H", 0.5, 0.8333, 0.3469], ["H", 0.6667, 0.6667, 0.3469], ["H", 0.6667, 0.1667, 0.3469], ["H", 0.8333, 0.5, 0.3469], ["H", 0.0, 0.8333, 0.3469], ["H", 1.0, 0.3333, 0.3469], ["Ga", 0.997, 0.4939, 0.9989], ["Ga", 0.1631, 0.8277, 0.9998], ["Ga", 0.9983, 0.9977, 0.9985], ["Ga", 0.1616, 0.3294, 0.9998], ["Ga", 0.3309, 0.6637, 0.0008], ["Ga", 0.3306, 0.1607, 0.9991], ["Ga", 0.4954, 0.4944, 0.002], ["Ga", 0.6622, 0.8326, 0.9998], ["Ga", 0.4942, 0.9957, 0.9991], ["Ga", 0.6611, 0.3277, 0.9985], ["Ga", 0.8307, 0.6638, 0.0081], ["Ga", 0.8319, 0.1633, 0.0009], ["N", 0.1616, 0.6606, 0.0133], ["N", 0.3286, 0.9948, 0.0143], ["N", 0.1649, 0.1642, 0.0134], ["N", 0.3288, 0.496, 0.0146], ["N", 0.4959, 0.8307, 0.0143], ["N", 0.4965, 0.3283, 0.0137], ["N", 0.663, 0.6646, 0.0139], ["N", 0.8316, 0.9962, 0.0141], ["N", 0.6631, 0.1618, 0.0137], ["N", 0.8307, 0.4956, 0.0132], ["N", 0.9982, 0.831, 0.0145], ["N", 0.9969, 0.3303, 0.0143], ["Ga", 0.1661, 0.6659, 0.056], ["Ga", 0.3334, 0.9999, 0.0561], ["Ga", 0.167, 0.1667, 0.0558], ["Ga", 0.332, 0.4993, 0.0566], ["Ga", 0.4994, 0.8337, 0.0563], ["Ga", 0.4994, 0.3317, 0.0561], ["Ga", 0.6646, 0.667, 0.0573], ["Ga", 0.8336, 0.9998, 0.0561], ["Ga", 0.666, 0.1654, 0.0559], ["Ga", 0.8331, 0.497, 0.0568], ["Ga", 0.0022, 0.8356, 0.0571], ["Ga", 1.0, 0.3328, 0.0564], ["N", 0.0, 0.5, 0.0702], ["N", 0.1667, 0.8333, 0.0702], ["N", 0.0, 0.0, 0.0702], ["N", 0.1667, 0.3333, 0.0702], ["N", 0.3333, 0.6667, 0.0702], ["N", 0.3333, 0.1667, 0.0702], ["N", 0.5, 0.5, 0.0702], ["N", 0.6667, 0.8333, 0.0702], ["N", 0.5, 0.0, 0.0702], ["N", 0.6667, 0.3333, 0.0702], ["N", 0.8333, 0.6667, 0.0702], ["N", 0.8333, 0.1667, 0.0702], ["Ga", 0.0, 0.5, 0.1126], ["Ga", 0.1667, 0.8333, 0.1126], ["Ga", 0.0, 0.0, 0.1126], ["Ga", 0.1667, 0.3333, 0.1126], ["Ga", 0.3333, 0.6667, 0.1126], ["Ga", 0.3333, 0.1667, 0.1126], ["Ga", 0.5, 0.5, 0.1126], ["Ga", 0.6667, 0.8333, 0.1126], ["Ga", 0.5, 0.0, 0.1126], ["Ga", 0.6667, 0.3333, 0.1126], ["Ga", 0.8333, 0.6667, 0.1126], ["Ga", 0.8333, 0.1667, 0.1126], ["N", 0.1667, 0.6667, 0.1264], ["N", 0.3333, 1.0, 0.1264], ["N", 0.1667, 0.1667, 0.1264], ["N", 0.3333, 0.5, 0.1264], ["N", 0.5, 0.8333, 0.1264], ["N", 0.5, 0.3333, 0.1264], ["N", 0.6667, 0.6667, 0.1264], ["N", 0.8333, 1.0, 0.1264], ["N", 0.6667, 0.1667, 0.1264], ["N", 0.8333, 0.5, 0.1264], ["N", 0.0, 0.8333, 0.1264], ["N", 1.0, 0.3333, 0.1264], ["Ga", 0.1667, 0.6667, 0.1688], ["Ga", 0.3333, 1.0, 0.1688], ["Ga", 0.1667, 0.1667, 0.1688], ["Ga", 0.3333, 0.5, 0.1688], ["Ga", 0.5, 0.8333, 0.1688], ["Ga", 0.5, 0.3333, 0.1688], ["Ga", 0.6667, 0.6667, 0.1688], ["Ga", 0.8333, 1.0, 0.1688], ["Ga", 0.6667, 0.1667, 0.1688], ["Ga", 0.8333, 0.5, 0.1688], ["Ga", 0.0, 0.8333, 0.1688], ["Ga", 1.0, 0.3333, 0.1688], ["N", 0.0, 0.5, 0.1827], ["N", 0.1667, 0.8333, 0.1827], ["N", 0.0, 0.0, 0.1827], ["N", 0.1667, 0.3333, 0.1827], ["N", 0.3333, 0.6667, 0.1827], ["N", 0.3333, 0.1667, 0.1827], ["N", 0.5, 0.5, 0.1827], ["N", 0.6667, 0.8333, 0.1827], ["N", 0.5, 0.0, 0.1827], ["N", 0.6667, 0.3333, 0.1827], ["N", 0.8333, 0.6667, 0.1827], ["N", 0.8333, 0.1667, 0.1827], ["Ga", 0.0, 0.5, 0.2251], ["Ga", 0.1667, 0.8333, 0.2251], ["Ga", 0.0, 0.0, 0.2251], ["Ga", 0.1667, 0.3333, 0.2251], ["Ga", 0.3333, 0.6667, 0.2251], ["Ga", 0.3333, 0.1667, 0.2251], ["Ga", 0.5, 0.5, 0.2251], ["Ga", 0.6667, 0.8333, 0.2251], ["Ga", 0.5, 0.0, 0.2251], ["Ga", 0.6667, 0.3333, 0.2251], ["Ga", 0.8333, 0.6667, 0.2251], ["Ga", 0.8333, 0.1667, 0.2251], ["N", 0.1667, 0.6667, 0.239], ["N", 0.3333, 1.0, 0.239], ["N", 0.1667, 0.1667, 0.239], ["N", 0.3333, 0.5, 0.239], ["N", 0.5, 0.8333, 0.239], ["N", 0.5, 0.3333, 0.239], ["N", 0.6667, 0.6667, 0.239], ["N", 0.8333, 1.0, 0.239], ["N", 0.6667, 0.1667, 0.239], ["N", 0.8333, 0.5, 0.239], ["N", 0.0, 0.8333, 0.239], ["N", 1.0, 0.3333, 0.239], ["H", 0.3333, 1.0, 0.2611], ["H", 0.1667, 0.1667, 0.2611], ["H", 0.3333, 0.5, 0.2611], ["H", 0.5, 0.8333, 0.2611], ["H", 0.6667, 0.6667, 0.2611], ["H", 0.6667, 0.1667, 0.2611], ["H", 0.8333, 0.5, 0.2611], ["H", 0.0, 0.8333, 0.2611], ["H", 1.0, 0.3333, 0.2611], ["Nb", 0.6108, 0.4873, 0.8361], ["Sc", 0.9312, 0.1858, 0.7772], ["O", 0.3422, 0.6566, 0.9605], ["Sc", 0.176, 0.1805, 0.6627], ["N", 0.5139, 0.6975, 0.6959], ["N", 0.5968, 0.1012, 0.8573], ["O", 0.8678, 0.1964, 0.6463], ["N", 0.623, 0.4113, 0.7939], ["Sc", 0.3421, 0.5138, 0.6734], ["Sc", 0.5698, 0.0376, 0.8162], ["O", 0.9429, 0.9918, 0.7914], ["O", 0.3275, 0.6728, 0.6498], ["O", 0.9253, 0.2424, 0.8584], ["O", 0.5059, 0.538, 0.6477], ["O", 0.189, 0.3167, 0.859], ["O", 0.606, 0.2762, 0.7409], ["Nb", 0.9949, 0.3437, 0.9318], ["O", 0.6432, 0.8328, 0.6483], ["O", 0.1796, 0.0269, 0.6921], ["N", 0.267, 0.1556, 0.7902], ["Nb", 0.977, 0.667, 0.8358], ["O", 0.6837, 0.7908, 0.7656], ["O", 0.5293, 0.8391, 0.8143], ["Sc", 0.4951, 0.8297, 0.9342], ["Sc", 0.7408, 0.8958, 0.8088], ["O", 0.9995, 0.1572, 0.9112], ["O", 0.3843, 0.2916, 0.7426], ["O", 0.4225, 0.3391, 0.8462], ["O", 0.3295, 0.8389, 0.9095], ["N", 0.1499, 0.8201, 0.9585], ["Sc", 0.017, 0.1294, 0.8677], ["O", 0.6595, 0.5186, 0.6944], ["Sc", 0.9967, 0.8448, 0.933], ["O", 0.0129, 0.007, 0.6459], ["Sc", 0.701, 0.6291, 0.7784], ["Nb", 0.6715, 0.6741, 0.6727], ["O", 0.6541, 0.8425, 0.9604], ["N", 0.3142, 0.588, 0.8464], ["O", 0.3859, 0.4483, 0.7991], ["N", 0.0157, 0.6957, 0.6988], ["O", 0.4805, 0.1496, 0.6938], ["Nb", 0.9795, 0.3223, 0.674], ["O", 0.052, 0.2121, 0.6933], ["O", 0.1696, 0.9945, 0.9133], ["N", 0.1583, 0.339, 0.9578], ["O", 0.0775, 0.8898, 0.7571], ["Sc", 0.0709, 0.4234, 0.8418], ["N", 0.6312, 0.661, 0.8197], ["Nb", 0.1055, 0.9789, 0.7992], ["O", 0.6285, 0.9866, 0.704], ["Sc", 0.8473, 0.4614, 0.7818], ["O", 0.4803, 0.4974, 0.9621], ["O", 0.1828, 0.3585, 0.6463], ["O", 0.6849, 0.3615, 0.6474], ["O", 0.1157, 0.078, 0.8358], ["Sc", 0.255, 0.6638, 0.8863], ["O", 0.4787, 0.091, 0.7858], ["O", 0.8236, 0.2743, 0.9092], ["Sc", 0.822, 0.9839, 0.9368], ["Sc", 0.1685, 0.1622, 0.9359], ["Sc", 0.5066, 0.3306, 0.7076], ["O", 0.6607, 0.3141, 0.9599], ["O", 0.83, 0.8286, 0.9123], ["Sc", 0.1773, 0.5166, 0.7481], ["O", 0.3151, 0.1337, 0.9589], ["O", 0.1323, 0.475, 0.9072], ["N", 0.017, 0.5125, 0.6515], ["N", 0.3293, 0.8424, 0.6918], ["N", 0.8214, 0.6852, 0.6492], ["O", 0.8832, 0.6644, 0.7973], ["O", 0.1822, 0.5312, 0.7002], ["O", 0.31, 0.6252, 0.7788], ["O", 0.1226, 0.3202, 0.75], ["Nb", 0.5079, 0.849, 0.6777], ["O", 0.0479, 0.5939, 0.756], ["Nb", 0.7386, 0.1059, 0.8772], ["O", 0.5919, 0.5684, 0.874], ["O", 0.0969, 0.3073, 0.8078], ["Nb", 0.2509, 0.2831, 0.8194], ["Nb", 0.3385, 0.0099, 0.674], ["O", 0.7772, 0.5044, 0.847], ["Sc", 0.7523, 0.7705, 0.8739], ["N", 0.6602, 0.99, 0.9112], ["Nb", 0.1553, 0.6697, 0.6771], ["Sc", 0.9929, 0.8563, 0.6727], ["Sc", 0.187, 0.221, 0.7259], ["Nb", 0.336, 0.4913, 0.9417], ["O", 0.1557, 0.8291, 0.6489], ["O", 0.795, 0.9624, 0.8564], ["O", 0.756, 0.0804, 0.802], ["Sc", 0.6684, 0.166, 0.9408], ["O", 0.9846, 0.4621, 0.9587], ["O", 0.3274, 0.335, 0.6924], ["N", 0.4762, 0.9894, 0.9576], ["O", 0.4087, 0.6283, 0.9074], ["O", 0.8039, 0.5931, 0.7449], ["Sc", 0.8181, 0.4904, 0.6732], ["Nb", 0.2995, 0.9564, 0.9384], ["Sc", 0.7198, 0.8866, 0.7274], ["O", 0.8384, 0.1657, 0.9599], ["O", 0.8337, 0.0784, 0.7407], ["Sc", 0.3799, 0.4619, 0.8776], ["O", 0.9194, 0.7708, 0.8578], ["N", 0.995, 0.9893, 0.9582], ["Sc", 0.7364, 0.1928, 0.7281], ["N", 0.8515, 0.3368, 0.6974], ["O", 0.4717, 0.9815, 0.647], ["O", 0.0857, 0.6203, 0.8614], ["O", 0.1302, 0.8388, 0.818], ["O", 0.325, 0.1417, 0.6447], ["Nb", 0.4171, 0.638, 0.8119], ["O", 0.3218, 0.3509, 0.9137], ["Nb", 0.4842, 0.2515, 0.7732], ["O", 0.8189, 0.8237, 0.6983], ["O", 0.8523, 0.3051, 0.7631], ["O", 0.9708, 0.4909, 0.8148], ["Nb", 0.9929, 0.7119, 0.7401]]}, "structure_after_r2scan": {"lattice_angstrom": [[9.567, 5.524, 0.0], [-9.567, 5.524, 0.0], [0.0, 0.0, 46.146]], "sites_fractional": [["Ga", 0.0048, 0.504, 0.6098], ["Ga", 0.1684, 0.8353, 0.6081], ["Ga", 0.0014, 0.0017, 0.6065], ["Ga", 0.1714, 0.3426, 0.6061], ["Ga", 0.3365, 0.671, 0.6091], ["Ga", 0.3392, 0.1674, 0.6054], ["Ga", 0.505, 0.5061, 0.6079], ["Ga", 0.6681, 0.8366, 0.6081], ["Ga", 0.5019, 0.0022, 0.6074], ["Ga", 0.6712, 0.3379, 0.6094], ["Ga", 0.8365, 0.6704, 0.6083], ["Ga", 0.8385, 0.1715, 0.6074], ["N", 0.1706, 0.67, 0.5947], ["N", 0.3347, 0.9989, 0.5931], ["N", 0.1708, 0.1723, 0.5941], ["N", 0.3395, 0.5075, 0.5939], ["N", 0.5017, 0.8354, 0.5942], ["N", 0.5045, 0.3386, 0.5944], ["N", 0.6705, 0.6715, 0.5939], ["N", 0.8346, 0.0024, 0.5942], ["N", 0.6694, 0.1695, 0.5948], ["N", 0.8389, 0.5045, 0.5945], ["N", 0.0035, 0.8358, 0.5937], ["N", 0.0037, 0.3393, 0.5934], ["Ga", 0.167, 0.6667, 0.5523], ["Ga", 0.3331, 0.9989, 0.5513], ["Ga", 0.1671, 0.1676, 0.5516], ["Ga", 0.3347, 0.5018, 0.5517], ["Ga", 0.4998, 0.8331, 0.552], ["Ga", 0.5015, 0.3349, 0.5519], ["Ga", 0.6675, 0.6675, 0.5519], ["Ga", 0.8329, 0.0001, 0.5518], ["Ga", 0.6669, 0.1673, 0.5522], ["Ga", 0.8346, 0.5008, 0.5524], ["Ga", 0.0003, 0.8329, 0.5517], ["Ga", 0.0003, 0.3347, 0.5516], ["N", 0.0, 0.5, 0.5379], ["N", 0.1667, 0.8333, 0.5379], ["N", 0.0, 0.0, 0.5379], ["N", 0.1667, 0.3333, 0.5379], ["N", 0.3333, 0.6667, 0.5379], ["N", 0.3333, 0.1667, 0.5379], ["N", 0.5, 0.5, 0.5379], ["N", 0.6667, 0.8333, 0.5379], ["N", 0.5, 0.0, 0.5379], ["N", 0.6667, 0.3333, 0.5379], ["N", 0.8333, 0.6667, 0.5379], ["N", 0.8333, 0.1667, 0.5379], ["Ga", 0.0, 0.5, 0.4955], ["Ga", 0.1667, 0.8333, 0.4955], ["Ga", 0.0, 0.0, 0.4955], ["Ga", 0.1667, 0.3333, 0.4955], ["Ga", 0.3333, 0.6667, 0.4955], ["Ga", 0.3333, 0.1667, 0.4955], ["Ga", 0.5, 0.5, 0.4955], ["Ga", 0.6667, 0.8333, 0.4955], ["Ga", 0.5, 0.0, 0.4955], ["Ga", 0.6667, 0.3333, 0.4955], ["Ga", 0.8333, 0.6667, 0.4955], ["Ga", 0.8333, 0.1667, 0.4955], ["N", 0.1667, 0.6667, 0.4816], ["N", 0.3333, 1.0, 0.4816], ["N", 0.1667, 0.1667, 0.4816], ["N", 0.3333, 0.5, 0.4816], ["N", 0.5, 0.8333, 0.4816], ["N", 0.5, 0.3333, 0.4816], ["N", 0.6667, 0.6667, 0.4816], ["N", 0.8333, 1.0, 0.4816], ["N", 0.6667, 0.1667, 0.4816], ["N", 0.8333, 0.5, 0.4816], ["N", 0.0, 0.8333, 0.4816], ["N", 1.0, 0.3333, 0.4816], ["Ga", 0.1667, 0.6667, 0.4392], ["Ga", 0.3333, 1.0, 0.4392], ["Ga", 0.1667, 0.1667, 0.4392], ["Ga", 0.3333, 0.5, 0.4392], ["Ga", 0.5, 0.8333, 0.4392], ["Ga", 0.5, 0.3333, 0.4392], ["Ga", 0.6667, 0.6667, 0.4392], ["Ga", 0.8333, 1.0, 0.4392], ["Ga", 0.6667, 0.1667, 0.4392], ["Ga", 0.8333, 0.5, 0.4392], ["Ga", 0.0, 0.8333, 0.4392], ["Ga", 1.0, 0.3333, 0.4392], ["N", 0.0, 0.5, 0.4253], ["N", 0.1667, 0.8333, 0.4253], ["N", 0.0, 0.0, 0.4253], ["N", 0.1667, 0.3333, 0.4253], ["N", 0.3333, 0.6667, 0.4253], ["N", 0.3333, 0.1667, 0.4253], ["N", 0.5, 0.5, 0.4253], ["N", 0.6667, 0.8333, 0.4253], ["N", 0.5, 0.0, 0.4253], ["N", 0.6667, 0.3333, 0.4253], ["N", 0.8333, 0.6667, 0.4253], ["N", 0.8333, 0.1667, 0.4253], ["Ga", 0.0, 0.5, 0.3829], ["Ga", 0.1667, 0.8333, 0.3829], ["Ga", 0.0, 0.0, 0.3829], ["Ga", 0.1667, 0.3333, 0.3829], ["Ga", 0.3333, 0.6667, 0.3829], ["Ga", 0.3333, 0.1667, 0.3829], ["Ga", 0.5, 0.5, 0.3829], ["Ga", 0.6667, 0.8333, 0.3829], ["Ga", 0.5, 0.0, 0.3829], ["Ga", 0.6667, 0.3333, 0.3829], ["Ga", 0.8333, 0.6667, 0.3829], ["Ga", 0.8333, 0.1667, 0.3829], ["N", 0.1667, 0.6667, 0.369], ["N", 0.3333, 1.0, 0.369], ["N", 0.1667, 0.1667, 0.369], ["N", 0.3333, 0.5, 0.369], ["N", 0.5, 0.8333, 0.369], ["N", 0.5, 0.3333, 0.369], ["N", 0.6667, 0.6667, 0.369], ["N", 0.8333, 1.0, 0.369], ["N", 0.6667, 0.1667, 0.369], ["N", 0.8333, 0.5, 0.369], ["N", 0.0, 0.8333, 0.369], ["N", 1.0, 0.3333, 0.369], ["H", 0.3333, 1.0, 0.3469], ["H", 0.1667, 0.1667, 0.3469], ["H", 0.3333, 0.5, 0.3469], ["H", 0.5, 0.8333, 0.3469], ["H", 0.6667, 0.6667, 0.3469], ["H", 0.6667, 0.1667, 0.3469], ["H", 0.8333, 0.5, 0.3469], ["H", 0.0, 0.8333, 0.3469], ["H", 1.0, 0.3333, 0.3469], ["Ga", 0.9969, 0.493, 0.9986], ["Ga", 0.1624, 0.8274, 0.9995], ["Ga", 0.998, 0.9977, 0.9983], ["Ga", 0.1618, 0.3298, 0.9999], ["Ga", 0.3311, 0.6637, 0.0006], ["Ga", 0.3303, 0.1604, 0.999], ["Ga", 0.4946, 0.4944, 0.0016], ["Ga", 0.662, 0.833, 0.9997], ["Ga", 0.4937, 0.9957, 0.9986], ["Ga", 0.661, 0.3275, 0.9984], ["Ga", 0.8306, 0.6639, 0.008], ["Ga", 0.8311, 0.1632, 0.0005], ["N", 0.1614, 0.6602, 0.0132], ["N", 0.3281, 0.9945, 0.0142], ["N", 0.1651, 0.1643, 0.0135], ["N", 0.329, 0.4965, 0.0149], ["N", 0.4959, 0.831, 0.0142], ["N", 0.4964, 0.3286, 0.0136], ["N", 0.6627, 0.6645, 0.0138], ["N", 0.8313, 0.9965, 0.0139], ["N", 0.6629, 0.1617, 0.0136], ["N", 0.8309, 0.4957, 0.0132], ["N", 0.9982, 0.8311, 0.0145], ["N", 0.9962, 0.3297, 0.0144], ["Ga", 0.1661, 0.6659, 0.0557], ["Ga", 0.3334, 0.9998, 0.0559], ["Ga", 0.167, 0.1668, 0.0556], ["Ga", 0.3319, 0.4993, 0.0565], ["Ga", 0.4993, 0.8338, 0.056], ["Ga", 0.4991, 0.3316, 0.0559], ["Ga", 0.6644, 0.667, 0.057], ["Ga", 0.8336, 0.0001, 0.0559], ["Ga", 0.6658, 0.1652, 0.0557], ["Ga", 0.8332, 0.4969, 0.0565], ["Ga", 0.0022, 0.8357, 0.0569], ["Ga", 0.9998, 0.3326, 0.0562], ["N", 0.0, 0.5, 0.0702], ["N", 0.1667, 0.8333, 0.0702], ["N", 0.0, 0.0, 0.0702], ["N", 0.1667, 0.3333, 0.0702], ["N", 0.3333, 0.6667, 0.0702], ["N", 0.3333, 0.1667, 0.0702], ["N", 0.5, 0.5, 0.0702], ["N", 0.6667, 0.8333, 0.0702], ["N", 0.5, 0.0, 0.0702], ["N", 0.6667, 0.3333, 0.0702], ["N", 0.8333, 0.6667, 0.0702], ["N", 0.8333, 0.1667, 0.0702], ["Ga", 0.0, 0.5, 0.1126], ["Ga", 0.1667, 0.8333, 0.1126], ["Ga", 0.0, 0.0, 0.1126], ["Ga", 0.1667, 0.3333, 0.1126], ["Ga", 0.3333, 0.6667, 0.1126], ["Ga", 0.3333, 0.1667, 0.1126], ["Ga", 0.5, 0.5, 0.1126], ["Ga", 0.6667, 0.8333, 0.1126], ["Ga", 0.5, 0.0, 0.1126], ["Ga", 0.6667, 0.3333, 0.1126], ["Ga", 0.8333, 0.6667, 0.1126], ["Ga", 0.8333, 0.1667, 0.1126], ["N", 0.1667, 0.6667, 0.1264], ["N", 0.3333, 1.0, 0.1264], ["N", 0.1667, 0.1667, 0.1264], ["N", 0.3333, 0.5, 0.1264], ["N", 0.5, 0.8333, 0.1264], ["N", 0.5, 0.3333, 0.1264], ["N", 0.6667, 0.6667, 0.1264], ["N", 0.8333, 1.0, 0.1264], ["N", 0.6667, 0.1667, 0.1264], ["N", 0.8333, 0.5, 0.1264], ["N", 0.0, 0.8333, 0.1264], ["N", 1.0, 0.3333, 0.1264], ["Ga", 0.1667, 0.6667, 0.1688], ["Ga", 0.3333, 1.0, 0.1688], ["Ga", 0.1667, 0.1667, 0.1688], ["Ga", 0.3333, 0.5, 0.1688], ["Ga", 0.5, 0.8333, 0.1688], ["Ga", 0.5, 0.3333, 0.1688], ["Ga", 0.6667, 0.6667, 0.1688], ["Ga", 0.8333, 1.0, 0.1688], ["Ga", 0.6667, 0.1667, 0.1688], ["Ga", 0.8333, 0.5, 0.1688], ["Ga", 0.0, 0.8333, 0.1688], ["Ga", 1.0, 0.3333, 0.1688], ["N", 0.0, 0.5, 0.1827], ["N", 0.1667, 0.8333, 0.1827], ["N", 0.0, 0.0, 0.1827], ["N", 0.1667, 0.3333, 0.1827], ["N", 0.3333, 0.6667, 0.1827], ["N", 0.3333, 0.1667, 0.1827], ["N", 0.5, 0.5, 0.1827], ["N", 0.6667, 0.8333, 0.1827], ["N", 0.5, 0.0, 0.1827], ["N", 0.6667, 0.3333, 0.1827], ["N", 0.8333, 0.6667, 0.1827], ["N", 0.8333, 0.1667, 0.1827], ["Ga", 0.0, 0.5, 0.2251], ["Ga", 0.1667, 0.8333, 0.2251], ["Ga", 0.0, 0.0, 0.2251], ["Ga", 0.1667, 0.3333, 0.2251], ["Ga", 0.3333, 0.6667, 0.2251], ["Ga", 0.3333, 0.1667, 0.2251], ["Ga", 0.5, 0.5, 0.2251], ["Ga", 0.6667, 0.8333, 0.2251], ["Ga", 0.5, 0.0, 0.2251], ["Ga", 0.6667, 0.3333, 0.2251], ["Ga", 0.8333, 0.6667, 0.2251], ["Ga", 0.8333, 0.1667, 0.2251], ["N", 0.1667, 0.6667, 0.239], ["N", 0.3333, 1.0, 0.239], ["N", 0.1667, 0.1667, 0.239], ["N", 0.3333, 0.5, 0.239], ["N", 0.5, 0.8333, 0.239], ["N", 0.5, 0.3333, 0.239], ["N", 0.6667, 0.6667, 0.239], ["N", 0.8333, 1.0, 0.239], ["N", 0.6667, 0.1667, 0.239], ["N", 0.8333, 0.5, 0.239], ["N", 0.0, 0.8333, 0.239], ["N", 1.0, 0.3333, 0.239], ["H", 0.3333, 1.0, 0.2611], ["H", 0.1667, 0.1667, 0.2611], ["H", 0.3333, 0.5, 0.2611], ["H", 0.5, 0.8333, 0.2611], ["H", 0.6667, 0.6667, 0.2611], ["H", 0.6667, 0.1667, 0.2611], ["H", 0.8333, 0.5, 0.2611], ["H", 0.0, 0.8333, 0.2611], ["H", 1.0, 0.3333, 0.2611], ["Nb", 0.608, 0.4846, 0.8355], ["Sc", 0.9434, 0.1787, 0.7771], ["O", 0.3409, 0.6563, 0.9607], ["Sc", 0.1835, 0.1796, 0.6624], ["N", 0.5231, 0.6975, 0.6965], ["N", 0.5991, 0.0979, 0.8567], ["O", 0.8771, 0.1957, 0.6463], ["N", 0.6281, 0.4071, 0.7942], ["Sc", 0.3493, 0.5107, 0.6743], ["Sc", 0.5728, 0.0329, 0.8153], ["O", 0.9473, 0.9903, 0.7924], ["O", 0.3351, 0.671, 0.6503], ["O", 0.9273, 0.2405, 0.8581], ["O", 0.512, 0.5375, 0.648], ["O", 0.19, 0.3137, 0.8594], ["O", 0.6283, 0.2825, 0.7417], ["Nb", 0.9938, 0.3398, 0.9315], ["O", 0.6507, 0.8316, 0.6484], ["O", 0.1852, 0.0284, 0.6927], ["N", 0.2764, 0.1522, 0.7914], ["Nb", 0.9744, 0.6599, 0.836], ["O", 0.6906, 0.7896, 0.7653], ["O", 0.527, 0.8335, 0.8122], ["Sc", 0.4945, 0.8283, 0.9337], ["Sc", 0.7415, 0.8922, 0.8075], ["O", 0.9998, 0.1588, 0.9116], ["O", 0.3955, 0.2842, 0.7419], ["O", 0.4234, 0.3338, 0.8478], ["O", 0.3272, 0.8363, 0.9095], ["N", 0.147, 0.819, 0.9584], ["Sc", 0.0187, 0.1279, 0.8675], ["O", 0.6692, 0.5195, 0.6943], ["Sc", 0.9956, 0.8441, 0.9321], ["O", 0.0197, 0.006, 0.6459], ["Sc", 0.7035, 0.6257, 0.778], ["Nb", 0.6796, 0.6734, 0.6727], ["O", 0.6529, 0.8426, 0.9604], ["N", 0.3166, 0.5853, 0.8461], ["O", 0.3978, 0.4454, 0.8012], ["N", 0.0253, 0.6955, 0.6992], ["O", 0.4835, 0.1428, 0.695], ["Nb", 0.9905, 0.3226, 0.674], ["O", 0.0617, 0.2116, 0.6933], ["O", 0.1692, 0.9943, 0.9133], ["N", 0.1575, 0.3367, 0.9583], ["O", 0.0814, 0.8955, 0.7573], ["Sc", 0.0728, 0.4206, 0.8409], ["N", 0.6361, 0.6622, 0.8196], ["Nb", 0.1113, 0.9765, 0.7995], ["O", 0.6358, 0.9872, 0.7031], ["Sc", 0.8516, 0.4604, 0.7805], ["O", 0.4763, 0.4976, 0.9621], ["O", 0.1904, 0.3586, 0.6465], ["O", 0.6866, 0.3571, 0.6481], ["O", 0.1182, 0.0752, 0.8362], ["Sc", 0.2556, 0.6617, 0.8858], ["O", 0.4864, 0.086, 0.7842], ["O", 0.8244, 0.2742, 0.9088], ["Sc", 0.8206, 0.9822, 0.9364], ["Sc", 0.1707, 0.1622, 0.9358], ["Sc", 0.5184, 0.3287, 0.707], ["O", 0.6612, 0.314, 0.9599], ["O", 0.8294, 0.8297, 0.9118], ["Sc", 0.1421, 0.4798, 0.75], ["O", 0.3136, 0.132, 0.9592], ["O", 0.137, 0.4753, 0.9085], ["N", 0.0237, 0.5131, 0.6514], ["N", 0.3353, 0.8393, 0.6922], ["N", 0.8295, 0.6835, 0.6494], ["O", 0.8838, 0.66, 0.7977], ["O", 0.1813, 0.5219, 0.7004], ["O", 0.2922, 0.5949, 0.7791], ["O", 0.131, 0.296, 0.7506], ["Nb", 0.5153, 0.8469, 0.6774], ["O", 0.0593, 0.6091, 0.7582], ["Nb", 0.7398, 0.1032, 0.8764], ["O", 0.592, 0.5679, 0.874], ["O", 0.1052, 0.3064, 0.808], ["Nb", 0.2572, 0.2784, 0.8201], ["Nb", 0.3453, 0.0064, 0.6739], ["O", 0.7735, 0.501, 0.847], ["Sc", 0.7528, 0.7671, 0.873], ["N", 0.66, 0.9898, 0.9109], ["Nb", 0.1621, 0.6663, 0.6781], ["Sc", 0.0003, 0.8555, 0.6728], ["Sc", 0.1978, 0.2067, 0.7247], ["Nb", 0.3319, 0.4905, 0.9412], ["O", 0.1628, 0.83, 0.6493], ["O", 0.7975, 0.9605, 0.8561], ["O", 0.7593, 0.0804, 0.8007], ["Sc", 0.6671, 0.1672, 0.9397], ["O", 0.9826, 0.4568, 0.959], ["O", 0.3392, 0.3331, 0.6922], ["N", 0.475, 0.9894, 0.9574], ["O", 0.4086, 0.6285, 0.9073], ["O", 0.8103, 0.5913, 0.7454], ["Sc", 0.8262, 0.4885, 0.6728], ["Nb", 0.2975, 0.953, 0.9381], ["Sc", 0.7226, 0.8835, 0.7269], ["O", 0.8343, 0.1632, 0.9597], ["O", 0.8343, 0.0748, 0.7413], ["Sc", 0.3818, 0.4603, 0.8776], ["O", 0.9227, 0.7635, 0.8596], ["N", 0.9933, 0.9873, 0.9582], ["Sc", 0.7517, 0.1959, 0.7281], ["N", 0.863, 0.3379, 0.6973], ["O", 0.4781, 0.9813, 0.6472], ["O", 0.0842, 0.6126, 0.8617], ["O", 0.1297, 0.8338, 0.8184], ["O", 0.3325, 0.1409, 0.6449], ["Nb", 0.4131, 0.6319, 0.8109], ["O", 0.3212, 0.3495, 0.914], ["Nb", 0.4932, 0.2482, 0.7728], ["O", 0.8262, 0.8219, 0.6984], ["O", 0.9055, 0.3309, 0.7606], ["O", 0.9653, 0.4837, 0.8151], ["Nb", 0.9994, 0.7166, 0.7403]]}, "definitions": "The barrier for holes is the channel's valence edge less the insulator's, and that for electrons is the insulator's conduction edge less the channel's. By our own rule, the glass's valence edge passes over one filled level for every 20 anions, which in oxides usually puts it 0.2 to 0.7 eV under the highest, and with nitrogen can put it further. Its conduction edge passes over up to as many empty levels that are spread over fewer than ten atoms.", "run_times": ["r²SCAN and HSE06 on the channel's crystal (4 atoms): 11 s on 16 vCPUs (Intel Xeon).", "melt, quench and vibrations of the glass with PET-MAD, 6 runs (109 atoms): 1,746 to 2,359 s each on 4 vCPUs (AMD EPYC).", "r²SCAN relaxation of the glass in the DFT code, 6 runs (109 atoms): 210 to 830 s each on 16 vCPUs (Intel Xeon).", "levels of the glass in the DFT code, once with HSE06 and twice with dielectric-dependent PBE0, 6 runs (109 atoms): 312 to 743 s each on 16 vCPUs (Intel Xeon).", "melt and quench of the insulator on the channel with PET-MAD, 10 runs (285 atoms): 1,357 to 1,945 s each on 16 vCPUs (AMD EPYC).", "r²SCAN relaxation of the stack in the DFT code, 10 runs (375 atoms): 608 to 1,075 s each on 16 vCPUs (Intel Xeon)."]}